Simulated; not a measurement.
{"formula": "La3Bi13Ti12O48", "space_group": "P1", "property": "electric field gradients and quadrupole couplings", "method": {"name": "r²SCAN", "program": "dft", "known_error": "In our tests on 74 crystals, 83 quadrupole couplings of various elements lay typically 10% from the measured ones, and within 25% four times in five, though small ones can be far off."}, "notes": ["The gradients are for atoms at rest. Vzz is the tensor's principal value of largest size. A coupling is the size of eQVzz/h, for the isotope's tabulated quadrupole moment Q (Stone, IAEA, INDC(NDS)-0833, 2021, and for Bi arXiv:2503.19488). A site's number counts its element's sites in the structure's order. The gradients are calculated with harder PAW data than usual, which can change the gradients at elements other than Bi by about a tenth.", "Spin–orbit coupling is left out, which can move the gradients at and beside Bi. In our tests it moved some heavy elements' by next to nothing, and Bi's in Bi₂Se₃ by over half."], "caution": "Some of these results are doubtful; see the notes after them.", "values": {"sites": {"La1": {"Vzz_1e21_V_per_m2": -6.61, "asymmetry": 0.93, "isotope": "139La", "quadrupole_coupling_size_MHz": 32.9, "highest_NQR_line_MHz": 6.39}, "La2": {"Vzz_1e21_V_per_m2": 7.71, "asymmetry": 0.13, "isotope": "139La", "quadrupole_coupling_size_MHz": 38.4, "highest_NQR_line_MHz": 8.21}, "La3": {"Vzz_1e21_V_per_m2": 6.11, "asymmetry": 0.36, "isotope": "139La", "quadrupole_coupling_size_MHz": 30.4, "highest_NQR_line_MHz": 6.44}, "Bi1": {"Vzz_1e21_V_per_m2": -24.5, "asymmetry": 0.32, "Vzz_axis": "at 36° to its shortest bond (to O)", "isotope": "209Bi", "quadrupole_coupling_size_MHz": 250, "highest_NQR_line_MHz": 41.4}, "Bi2": {"Vzz_1e21_V_per_m2": -27.1, "asymmetry": 0.4, "Vzz_axis": "at 34° to its shortest bond (to O)", "isotope": "209Bi", "quadrupole_coupling_size_MHz": 276, "highest_NQR_line_MHz": 45.4}, "Bi3": {"Vzz_1e21_V_per_m2": -40.1, "asymmetry": 0.4, "Vzz_axis": "at 21° to its shortest bond (to O)", "isotope": "209Bi", "quadrupole_coupling_size_MHz": 409, "highest_NQR_line_MHz": 67.3}, "Bi4": {"Vzz_1e21_V_per_m2": -39.7, "asymmetry": 0.4, "Vzz_axis": "at 20° to its shortest bond (to O)", "isotope": "209Bi", "quadrupole_coupling_size_MHz": 405, "highest_NQR_line_MHz": 66.6}, "Bi5": {"Vzz_1e21_V_per_m2": -41.9, "asymmetry": 0.39, "Vzz_axis": "at 22° to its shortest bond (to O)", "isotope": "209Bi", "quadrupole_coupling_size_MHz": 427, "highest_NQR_line_MHz": 70.3}, "Bi6": {"Vzz_1e21_V_per_m2": -41.2, "asymmetry": 0.38, "Vzz_axis": "at 20° to its shortest bond (to O)", "isotope": "209Bi", "quadrupole_coupling_size_MHz": 420, "highest_NQR_line_MHz": 69.2}, "Bi7": {"Vzz_1e21_V_per_m2": 25.3, "asymmetry": 0.95, "Vzz_axis": "at 67° to its shortest bond (to O)", "isotope": "209Bi", "quadrupole_coupling_size_MHz": 258, "highest_NQR_line_MHz": 39.7}, "Bi8": {"Vzz_1e21_V_per_m2": -24.3, "asymmetry": 0.28, "Vzz_axis": "at 31° to its shortest bond (to O)", "isotope": "209Bi", "quadrupole_coupling_size_MHz": 248, "highest_NQR_line_MHz": 41.1}, "Bi9": {"Vzz_1e21_V_per_m2": -26.0, "asymmetry": 0.29, "Vzz_axis": "at 34° to its shortest bond (to O)", "isotope": "209Bi", "quadrupole_coupling_size_MHz": 265, "highest_NQR_line_MHz": 43.9}, "Bi10": {"Vzz_1e21_V_per_m2": -40.4, "asymmetry": 0.42, "Vzz_axis": "at 19° to its shortest bond (to O)", "isotope": "209Bi", "quadrupole_coupling_size_MHz": 412, "highest_NQR_line_MHz": 67.7}, "Bi11": {"Vzz_1e21_V_per_m2": -39.0, "asymmetry": 0.41, "Vzz_axis": "at 20° to its shortest bond (to O)", "isotope": "209Bi", "quadrupole_coupling_size_MHz": 397, "highest_NQR_line_MHz": 65.3}, "Bi12": {"Vzz_1e21_V_per_m2": -41.9, "asymmetry": 0.4, "Vzz_axis": "at 18° to its shortest bond (to O)", "isotope": "209Bi", "quadrupole_coupling_size_MHz": 427, "highest_NQR_line_MHz": 70.3}, "Bi13": {"Vzz_1e21_V_per_m2": -41.1, "asymmetry": 0.39, "Vzz_axis": "at 20° to its shortest bond (to O)", "isotope": "209Bi", "quadrupole_coupling_size_MHz": 419, "highest_NQR_line_MHz": 69.0}, "Ti1": {"Vzz_1e21_V_per_m2": -0.71, "asymmetry": 0.5, "isotope": "49Ti", "quadrupole_coupling_size_MHz": 4.26, "highest_NQR_line_MHz": 0.89}, "Ti2": {"Vzz_1e21_V_per_m2": -2.13, "asymmetry": 0.8, "isotope": "49Ti", "quadrupole_coupling_size_MHz": 12.7, "highest_NQR_line_MHz": 2.54}, "Ti3": {"Vzz_1e21_V_per_m2": 2.2, "asymmetry": 0.71, "isotope": "49Ti", "quadrupole_coupling_size_MHz": 13.1, "highest_NQR_line_MHz": 2.66}, "Ti4": {"Vzz_1e21_V_per_m2": 2.15, "asymmetry": 0.56, "isotope": "49Ti", "quadrupole_coupling_size_MHz": 12.9, "highest_NQR_line_MHz": 2.66}, "Ti5": {"Vzz_1e21_V_per_m2": 1.13, "asymmetry": 0.37, "isotope": "49Ti", "quadrupole_coupling_size_MHz": 6.78, "highest_NQR_line_MHz": 1.43}, "Ti6": {"Vzz_1e21_V_per_m2": 2.06, "asymmetry": 0.72, "isotope": "49Ti", "quadrupole_coupling_size_MHz": 12.3, "highest_NQR_line_MHz": 2.49}, "Ti7": {"Vzz_1e21_V_per_m2": -1.41, "asymmetry": 0.13, "isotope": "49Ti", "quadrupole_coupling_size_MHz": 8.44, "highest_NQR_line_MHz": 1.81}, "Ti8": {"Vzz_1e21_V_per_m2": -1.05, "asymmetry": 0.46, "isotope": "49Ti", "quadrupole_coupling_size_MHz": 6.27, "highest_NQR_line_MHz": 1.31}, "Ti9": {"Vzz_1e21_V_per_m2": 2.1, "asymmetry": 0.62, "isotope": "49Ti", "quadrupole_coupling_size_MHz": 12.5, "highest_NQR_line_MHz": 2.57}, "Ti10": {"Vzz_1e21_V_per_m2": 2.28, "asymmetry": 0.61, "isotope": "49Ti", "quadrupole_coupling_size_MHz": 13.6, "highest_NQR_line_MHz": 2.81}, "Ti11": {"Vzz_1e21_V_per_m2": 1.7, "asymmetry": 0.84, "isotope": "49Ti", "quadrupole_coupling_size_MHz": 10.2, "highest_NQR_line_MHz": 2.01}, "Ti12": {"Vzz_1e21_V_per_m2": 2.61, "asymmetry": 0.36, "isotope": "49Ti", "quadrupole_coupling_size_MHz": 15.6, "highest_NQR_line_MHz": 3.29}, "O1": {"Vzz_1e21_V_per_m2": -1.08, "asymmetry": 0.79, "isotope": "17O", "quadrupole_coupling_size_MHz": 0.671, "highest_NQR_line_MHz": 0.184}, "O2": {"Vzz_1e21_V_per_m2": 2.84, "asymmetry": 0.38, "isotope": "17O", "quadrupole_coupling_size_MHz": 1.76, "highest_NQR_line_MHz": 0.513}, "O3": {"Vzz_1e21_V_per_m2": 2.89, "asymmetry": 0.43, "isotope": "17O", "quadrupole_coupling_size_MHz": 1.79, "highest_NQR_line_MHz": 0.519}, "O4": {"Vzz_1e21_V_per_m2": 2.85, "asymmetry": 0.98, "isotope": "17O", "quadrupole_coupling_size_MHz": 1.76, "highest_NQR_line_MHz": 0.468}, "O5": {"Vzz_1e21_V_per_m2": -3.01, "asymmetry": 0.83, "isotope": "17O", "quadrupole_coupling_size_MHz": 1.87, "highest_NQR_line_MHz": 0.508}, "O6": {"Vzz_1e21_V_per_m2": -2.7, "asymmetry": 0.93, "isotope": "17O", "quadrupole_coupling_size_MHz": 1.67, "highest_NQR_line_MHz": 0.447}, "O7": {"Vzz_1e21_V_per_m2": -2.92, "asymmetry": 0.86, "isotope": "17O", "quadrupole_coupling_size_MHz": 1.81, "highest_NQR_line_MHz": 0.49}, "O8": {"Vzz_1e21_V_per_m2": 1.93, "asymmetry": 0.65, "isotope": "17O", "quadrupole_coupling_size_MHz": 1.2, "highest_NQR_line_MHz": 0.336}, "O9": {"Vzz_1e21_V_per_m2": 2.13, "asymmetry": 0.12, "isotope": "17O", "quadrupole_coupling_size_MHz": 1.32, "highest_NQR_line_MHz": 0.394}, "O10": {"Vzz_1e21_V_per_m2": -2.06, "asymmetry": 0.85, "isotope": "17O", "quadrupole_coupling_size_MHz": 1.27, "highest_NQR_line_MHz": 0.345}, "O11": {"Vzz_1e21_V_per_m2": 2.63, "asymmetry": 0.04, "isotope": "17O", "quadrupole_coupling_size_MHz": 1.63, "highest_NQR_line_MHz": 0.489}, "O12": {"Vzz_1e21_V_per_m2": -2.46, "asymmetry": 0.51, "isotope": "17O", "quadrupole_coupling_size_MHz": 1.52, "highest_NQR_line_MHz": 0.436}, "O13": {"Vzz_1e21_V_per_m2": -2.5, "asymmetry": 0.43, "isotope": "17O", "quadrupole_coupling_size_MHz": 1.55, "highest_NQR_line_MHz": 0.449}, "O14": {"Vzz_1e21_V_per_m2": -1.86, "asymmetry": 0.2, "isotope": "17O", "quadrupole_coupling_size_MHz": 1.15, "highest_NQR_line_MHz": 0.344}, "O15": {"Vzz_1e21_V_per_m2": -1.79, "asymmetry": 0.18, "isotope": "17O", "quadrupole_coupling_size_MHz": 1.11, "highest_NQR_line_MHz": 0.329}, "O16": {"Vzz_1e21_V_per_m2": -1.14, "asymmetry": 0.96, "isotope": "17O", "quadrupole_coupling_size_MHz": 0.703, "highest_NQR_line_MHz": 0.187}, "O17": {"Vzz_1e21_V_per_m2": -1.11, "asymmetry": 0.94, "isotope": "17O", "quadrupole_coupling_size_MHz": 0.684, "highest_NQR_line_MHz": 0.183}, "O18": {"Vzz_1e21_V_per_m2": -2.45, "asymmetry": 0.49, "isotope": "17O", "quadrupole_coupling_size_MHz": 1.51, "highest_NQR_line_MHz": 0.436}, "O19": {"Vzz_1e21_V_per_m2": -2.49, "asymmetry": 0.5, "isotope": "17O", "quadrupole_coupling_size_MHz": 1.54, "highest_NQR_line_MHz": 0.443}, "O20": {"Vzz_1e21_V_per_m2": -3.32, "asymmetry": 0.33, "isotope": "17O", "quadrupole_coupling_size_MHz": 2.06, "highest_NQR_line_MHz": 0.604}, "O21": {"Vzz_1e21_V_per_m2": -3.39, "asymmetry": 0.3, "isotope": "17O", "quadrupole_coupling_size_MHz": 2.1, "highest_NQR_line_MHz": 0.62}, "O22": {"Vzz_1e21_V_per_m2": -1.87, "asymmetry": 0.37, "isotope": "17O", "quadrupole_coupling_size_MHz": 1.15, "highest_NQR_line_MHz": 0.338}, "O23": {"Vzz_1e21_V_per_m2": -1.49, "asymmetry": 0.52, "isotope": "17O", "quadrupole_coupling_size_MHz": 0.923, "highest_NQR_line_MHz": 0.264}, "O24": {"Vzz_1e21_V_per_m2": -1.26, "asymmetry": 0.41, "isotope": "17O", "quadrupole_coupling_size_MHz": 0.783, "highest_NQR_line_MHz": 0.228}, "O25": {"Vzz_1e21_V_per_m2": 1.51, "asymmetry": 0.44, "isotope": "17O", "quadrupole_coupling_size_MHz": 0.937, "highest_NQR_line_MHz": 0.272}, "O26": {"Vzz_1e21_V_per_m2": 3.11, "asymmetry": 0.35, "isotope": "17O", "quadrupole_coupling_size_MHz": 1.92, "highest_NQR_line_MHz": 0.564}, "O27": {"Vzz_1e21_V_per_m2": 2.92, "asymmetry": 0.39, "isotope": "17O", "quadrupole_coupling_size_MHz": 1.81, "highest_NQR_line_MHz": 0.527}, "O28": {"Vzz_1e21_V_per_m2": -3.16, "asymmetry": 0.7, "isotope": "17O", "quadrupole_coupling_size_MHz": 1.96, "highest_NQR_line_MHz": 0.545}, "O29": {"Vzz_1e21_V_per_m2": -3.09, "asymmetry": 0.8, "isotope": "17O", "quadrupole_coupling_size_MHz": 1.91, "highest_NQR_line_MHz": 0.523}, "O30": {"Vzz_1e21_V_per_m2": -3.2, "asymmetry": 0.74, "isotope": "17O", "quadrupole_coupling_size_MHz": 1.98, "highest_NQR_line_MHz": 0.548}, "O31": {"Vzz_1e21_V_per_m2": -2.94, "asymmetry": 0.9, "isotope": "17O", "quadrupole_coupling_size_MHz": 1.82, "highest_NQR_line_MHz": 0.488}, "O32": {"Vzz_1e21_V_per_m2": -3.23, "asymmetry": 0.32, "isotope": "17O", "quadrupole_coupling_size_MHz": 2.0, "highest_NQR_line_MHz": 0.588}, "O33": {"Vzz_1e21_V_per_m2": 2.09, "asymmetry": 0.12, "isotope": "17O", "quadrupole_coupling_size_MHz": 1.29, "highest_NQR_line_MHz": 0.387}, "O34": {"Vzz_1e21_V_per_m2": -3.1, "asymmetry": 0.06, "isotope": "17O", "quadrupole_coupling_size_MHz": 1.92, "highest_NQR_line_MHz": 0.574}, "O35": {"Vzz_1e21_V_per_m2": 2.45, "asymmetry": 0.29, "isotope": "17O", "quadrupole_coupling_size_MHz": 1.52, "highest_NQR_line_MHz": 0.448}, "O36": {"Vzz_1e21_V_per_m2": -2.5, "asymmetry": 0.44, "isotope": "17O", "quadrupole_coupling_size_MHz": 1.55, "highest_NQR_line_MHz": 0.448}, "O37": {"Vzz_1e21_V_per_m2": -2.45, "asymmetry": 0.38, "isotope": "17O", "quadrupole_coupling_size_MHz": 1.52, "highest_NQR_line_MHz": 0.444}, "O38": {"Vzz_1e21_V_per_m2": 1.23, "asymmetry": 0.67, "isotope": "17O", "quadrupole_coupling_size_MHz": 0.763, "highest_NQR_line_MHz": 0.213}, "O39": {"Vzz_1e21_V_per_m2": -1.73, "asymmetry": 0.18, "isotope": "17O", "quadrupole_coupling_size_MHz": 1.07, "highest_NQR_line_MHz": 0.319}, "O40": {"Vzz_1e21_V_per_m2": -1.18, "asymmetry": 0.22, "isotope": "17O", "quadrupole_coupling_size_MHz": 0.733, "highest_NQR_line_MHz": 0.218}, "O41": {"Vzz_1e21_V_per_m2": -1.45, "asymmetry": 0.68, "isotope": "17O", "quadrupole_coupling_size_MHz": 0.897, "highest_NQR_line_MHz": 0.25}, "O42": {"Vzz_1e21_V_per_m2": -2.48, "asymmetry": 0.52, "isotope": "17O", "quadrupole_coupling_size_MHz": 1.53, "highest_NQR_line_MHz": 0.439}, "O43": {"Vzz_1e21_V_per_m2": -3.4, "asymmetry": 0.32, "isotope": "17O", "quadrupole_coupling_size_MHz": 2.1, "highest_NQR_line_MHz": 0.619}, "O44": {"Vzz_1e21_V_per_m2": -2.48, "asymmetry": 0.33, "isotope": "17O", "quadrupole_coupling_size_MHz": 1.54, "highest_NQR_line_MHz": 0.452}, "O45": {"Vzz_1e21_V_per_m2": -3.42, "asymmetry": 0.39, "isotope": "17O", "quadrupole_coupling_size_MHz": 2.12, "highest_NQR_line_MHz": 0.617}, "O46": {"Vzz_1e21_V_per_m2": -1.71, "asymmetry": 0.38, "isotope": "17O", "quadrupole_coupling_size_MHz": 1.06, "highest_NQR_line_MHz": 0.309}, "O47": {"Vzz_1e21_V_per_m2": -1.82, "asymmetry": 0.39, "isotope": "17O", "quadrupole_coupling_size_MHz": 1.13, "highest_NQR_line_MHz": 0.329}, "O48": {"Vzz_1e21_V_per_m2": 2.35, "asymmetry": 0.75, "isotope": "17O", "quadrupole_coupling_size_MHz": 1.46, "highest_NQR_line_MHz": 0.401}}}, "structure": {"cell": {"a": 5.434, "b": 10.818, "c": 16.824, "alpha": 89.97, "beta": 80.91, "gamma": 89.84}, "sites": [["La", "1a", -0.0001, 0.0015, 0.0004], ["La", "1a", 0.0002, 0.5037, 0.002], ["La", "1a", 0.4983, 0.2551, 0.9995], ["Bi", "1a", 0.1839, 0.0069, 0.7385], ["Bi", "1a", 0.1883, 0.5075, 0.7408], ["Bi", "1a", 0.3438, 0.994, 0.4494], ["Bi", "1a", 0.346, 0.4937, 0.4497], ["Bi", "1a", 0.4209, 0.7435, 0.2966], ["Bi", "1a", 0.4227, 0.2442, 0.2957], ["Bi", "1a", 0.5306, 0.7596, 0.0143], ["Bi", "1a", 0.6866, 0.2508, 0.7387], ["Bi", "1a", 0.6869, 0.7487, 0.7402], ["Bi", "1a", 0.845, 0.2652, 0.4499], ["Bi", "1a", 0.8448, 0.7651, 0.4497], ["Bi", "1a", 0.9214, 0.0161, 0.2954], ["Bi", "1a", 0.9244, 0.5149, 0.2957], ["Ti", "1a", 0.074, 0.2541, 0.874], ["Ti", "1a", 0.0738, 0.7525, 0.8726], ["Ti", "1a", 0.1983, 0.7538, 0.6164], ["Ti", "1a", 0.1996, 0.2551, 0.6159], ["Ti", "1a", 0.4336, 0.0081, 0.1286], ["Ti", "1a", 0.4332, 0.5014, 0.1296], ["Ti", "1a", 0.5717, 0.507, 0.8752], ["Ti", "1a", 0.5748, 0.002, 0.8727], ["Ti", "1a", 0.6969, 0.0025, 0.6166], ["Ti", "1a", 0.6995, 0.5026, 0.6163], ["Ti", "1a", 0.9349, 0.2531, 0.1277], ["Ti", "1a", 0.9461, 0.7523, 0.1311], ["O", "1a", -0.0003, 0.2785, 0.9888], ["O", "1a", 0.0882, 0.7162, 0.7543], ["O", "1a", 0.0904, 0.2195, 0.7561], ["O", "1a", 0.1083, 0.1337, 0.3728], ["O", "1a", 0.1079, 0.3839, 0.373], ["O", "1a", 0.1091, 0.8837, 0.3726], ["O", "1a", 0.11, 0.6336, 0.3732], ["O", "1a", 0.1744, 0.8852, 0.1131], ["O", "1a", 0.1803, 0.3826, 0.1145], ["O", "1a", 0.2011, 0.6318, 0.0976], ["O", "1a", 0.2052, 0.1307, 0.0933], ["O", "1a", 0.2422, 0.2809, 0.5113], ["O", "1a", 0.2427, 0.7812, 0.512], ["O", "1a", 0.2446, 0.604, 0.8836], ["O", "1a", 0.2614, 0.1108, 0.892], ["O", "1a", 0.3333, 0.8638, 0.8594], ["O", "1a", 0.3489, 0.3577, 0.8616], ["O", "1a", 0.374, 0.0314, 0.2337], ["O", "1a", 0.3737, 0.527, 0.235], ["O", "1a", 0.3781, 0.6036, 0.6263], ["O", "1a", 0.3773, 0.1038, 0.6253], ["O", "1a", 0.4396, 0.8644, 0.6514], ["O", "1a", 0.4443, 0.3626, 0.65], ["O", "1a", 0.4957, 0.4793, 0.9882], ["O", "1a", 0.5155, 0.9746, 0.987], ["O", "1a", 0.5849, 0.041, 0.7551], ["O", "1a", 0.5894, 0.5359, 0.7546], ["O", "1a", 0.6073, 0.8742, 0.3729], ["O", "1a", 0.6079, 0.1242, 0.3729], ["O", "1a", 0.6084, 0.374, 0.3727], ["O", "1a", 0.6093, 0.6244, 0.3734], ["O", "1a", 0.6691, 0.8684, 0.1146], ["O", "1a", 0.6809, 0.3737, 0.114], ["O", "1a", 0.7019, 0.6255, 0.0965], ["O", "1a", 0.7037, 0.1237, 0.0949], ["O", "1a", 0.7427, 0.476, 0.5115], ["O", "1a", 0.7438, 0.9757, 0.512], ["O", "1a", 0.7487, 0.6499, 0.8856], ["O", "1a", 0.7616, 0.145, 0.8889], ["O", "1a", 0.8461, 0.398, 0.8633], ["O", "1a", 0.8453, 0.8957, 0.8531], ["O", "1a", 0.8744, 0.2257, 0.2332], ["O", "1a", 0.8778, 0.6526, 0.6259], ["O", "1a", 0.8823, 0.7293, 0.2361], ["O", "1a", 0.8781, 0.152, 0.6271], ["O", "1a", 0.9392, 0.8919, 0.6518], ["O", "1a", 0.9427, 0.392, 0.6501], ["O", "1a", 0.968, 0.7761, 0.9866]], "relaxed_in": "r²SCAN", "starting_structure": "a guess, made by putting other elements into another crystal's structure, and relaxing or resizing it with learned potentials"}, "ground_state": {"method": "r²SCAN", "program": "dft", "energy_above_hull_meV_per_atom": 0, "magnetic_order": "none"}, "notes_on_the_results": {"notes": ["By Löwdin's projections, Bi12's p orbital along the axis of Vzz holds 0.62 electrons, and the two across it 0.51 each on average; Bi5's p orbital along the axis of Vzz holds 0.62 electrons, and the two across it 0.51 each on average; Bi6's p orbital along the axis of Vzz holds 0.61 electrons, and the two across it 0.51 each on average. These counts move charge from anions to cations, so they compare only between sites with like neighbours, and to about 0.03 electron. In our tests an imbalance of under 0.2 electron followed the gradient poorly.", "Where the asymmetry is near 1, Vzz's sign and axis say little.", "The remaining notes are on the crystal's structure and ground state.", "Without spin–orbit coupling, a wide gap in r²SCAN of an oxide of Bi is typically within about 10% of the measured edge of absorption."]}, "run_times": {"this_property": ["r²SCAN single point with electric field gradients (76 atoms, 42 k-points, 800 eV cutoff): 11 min on 16 vCPUs (AMD EPYC).", "r²SCAN single point (76 atoms, 42 k-points): 4.5 min on 16 vCPUs (Intel Xeon).", "Together these used 4.2 vCPU-hours."]}}